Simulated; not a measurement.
{"formula": "La2Ni3InGe4", "space_group": "P-4m2", "property": "relaxed structure and formation energy", "method": {"name": "r²SCAN", "program": "dft", "known_error": "On alloys and other crystals with few anions or none in our tests, it missed measured formation enthalpies by 0.05 eV per atom and volumes by 1.5% on average. Its competing phases and elements may have used any of our builds. Put on one zero, their energies agreed within 0.13 meV per atom in nine of ten, but about one magnetic run in fifty ended in another state."}, "notes": ["A learned potential took the relaxation's first steps, and DFT finished it. No distortion of lower symmetry was looked for, except any that an order of spins or orbitals brings, so the crystal may be unstable against one.", "The hull is built from a list of measured and predicted phases of these elements, in the same method. Most of those were relaxed by a learned potential and then loosely by DFT, which in a few left the potential's cell as it was.", "In our tests the cohesive energies of 22 transition metals missed by 0.4 eV per atom on average, and a compound carries its elements' errors in proportion.", "The states at the Fermi level are averaged over about 0.1 eV.", "A label such as Ni1 counts that element's sites, in the structure's order.", "Our list of phases has no other structure of this formula, so none was compared."], "values": {"formation_energy_eV_per_atom": -0.654, "energy_above_hull_meV_per_atom": 40, "cohesive_energy_eV_per_atom": 4.63, "band_gap_eV": 0.0, "states_at_fermi_level_per_eV_per_atom": 0.42, "unenhanced_sommerfeld_coefficient_mJ_per_K2_per_mol_of_atoms": 0.99, "density_g_per_cm3": 7.74, "volume_Å3_per_atom": 18.44, "magnetic_order": "none", "dimensions_of_bonding": 3, "is_polar": false, "nearest_neighbours_Å": {"Ni–Ge": 2.38, "In–Ge": 2.66, "La–Ge": 3.19}, "neighbours": {"La": "8 Ge (4 at 3.19 and 4 at 3.20 Å), 7 Ni (4 at 3.24, 2 at 3.47 and 1 at 3.54 Å) and 2 In at 3.47 Å", "Ni1": "4 Ge at 2.66 Å, 4 In at 2.99 Å and 4 La at 3.47 Å", "Ni2": "5 Ge (1 at 2.38 and 4 at 2.41 Å) and 4 La at 3.24 Å", "In": "4 Ge at 2.66 Å, 4 Ni at 2.99 Å and 4 La at 3.47 Å", "Ge1 and Ge2": "4 Ni at 2.41 Å, 4 Ge at 2.99 Å and 4 La at 3.19 Å", "Ge3": "3 Ni (1 at 2.38 and 2 at 2.66 Å), 2 In at 2.66 Å and 4 La at 3.20 Å"}, "shortest_distances_of_other_pairs_Å": {"Ni–Ni": 3.78}, "lowest_mixture_of_other_formulas": [{"formula": "LaNiGe2", "space_group": "Cmcm", "share_of_atoms": 0.667, "formation_energy_eV_per_atom": -0.809, "structure_is_from": "the Materials Project"}, {"formula": "Ni2In3", "space_group": "P-3m1", "share_of_atoms": 0.167, "formation_energy_eV_per_atom": -0.223, "structure_is_from": "the Materials Project"}, {"formula": "LaNi2Ge2", "space_group": "I4/mmm", "share_of_atoms": 0.167, "formation_energy_eV_per_atom": -0.701, "structure_is_from": "the Materials Project"}], "energy_above_that_mixture_meV_per_atom": 40}, "structure": {"cell": {"a": 4.235, "c": 10.284}, "sites": [["La", "2g", 0, 0.5, 0.2674], ["Ni", "1a", 0, 0, 0], ["Ni", "2g", 0, 0.5, 0.6121], ["In", "1b", 0.5, 0.5, 0], ["Ge", "1c", 0.5, 0.5, 0.5], ["Ge", "1d", 0, 0, 0.5], ["Ge", "2g", 0, 0.5, 0.8432]], "relaxed_in": "r²SCAN", "before_relaxation": {"source": "a calculated one from the Alexandria database", "space_group": "P-4m2", "cell": {"a": 4.249, "c": 10.402}, "sites": [["La", "2g", 0, 0.5, 0.2667], ["Ni", "1a", 0, 0, 0], ["Ni", "2g", 0, 0.5, 0.6142], ["In", "1b", 0.5, 0.5, 0], ["Ge", "1c", 0.5, 0.5, 0.5], ["Ge", "1d", 0, 0, 0.5], ["Ge", "2g", 0, 0.5, 0.8428]]}}, "notes_on_the_results": {"notes": ["The formation energy is relative to double hcp La, ferromagnetic fcc Ni, tetragonal In and diamond Ge.", "No lower state came from starting with parallel or opposed spins."]}, "run_times": {"relaxation_and_ground_state": ["The learned potential PET-OMat, first guess at the structure, which DFT may not use (10 atoms): 13 s on 4 vCPUs (AMD EPYC).", "r²SCAN single point, 9 runs (10 atoms): from 12 s (216 k-points, light settings) to 31 s (196 k-points, spin-polarised, light settings) on 4 vCPUs (AMD EPYC), summing to 3.2 min.", "r²SCAN single point, 3 runs (20 atoms, spin-polarised, light settings): from 14 s (98 k-points) to 21 s (108 k-points) on 16 vCPUs (AMD EPYC), summing to 50 s.", "r²SCAN relaxation (10 atoms, 196 k-points, 5 steps): 25 s on 4 vCPUs (AMD EPYC).", "r²SCAN single point with band energies (10 atoms, 256 k-points, bands at 126 k-points): 13 s on 16 vCPUs (AMD EPYC).", "Together these used 32 vCPU-minutes."]}}